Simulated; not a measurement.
{"formula": "Rb3ZnBr6", "space_group": "Cmc2_1", "property": "orbital make-up of the electronic states", "method": {"name": "r²SCAN+rVV10, with Löwdin's projections of the states", "program": "our DFT code", "known_error": "In our tests on 61 crystals, our DFT code and VASP agreed within 0.05 eV on a centre and 1 point on a share nine times in ten, but another choice of orbitals often changes a share by 10 to 60% of itself, and typically moves a centre by 0.1 eV, or by 0.3 for an early metal's d and 0.7 for a metal's p."}, "notes": ["Our DFT code projects the states on free atoms' orbitals, made orthogonal by Löwdin's method, and our own script averages over energy, so counts and shares are approximate.", "A shell's centre is the mean energy of the middle 80% of its filled states, over all its element's atoms, and its marks are the means around their 10% and 90% points. Its count includes its share of the bonds, so a formally empty shell has one too.", "In our tests against measurement (in arXiv:1505.05245 and arXiv:2007.11150), r²SCAN put the d states of Zn and Cd 1.6 to 3.2 eV too high.", "Energies are from the Fermi level, and states are counted down to −17 eV. A shell may have gaps between its marks, so its centre is a mean and needn't be a level. Weight in a distant band can pull a mark far out, and the centre too.", "Densities of states are of both spins, and are converged to about 5%, except beside narrow peaks and in dips. Those at the Fermi level are averaged over about 0.1 eV, so beside a steep edge they take in its tail.", "The empty d shell of Rb isn't projected on, though those of Ca, Sr and Ba are. So the other atoms' figures take in part of that weight, and can read up to about a fifth higher than they would beside one of those three.", "The rest of the states lies in shells that aren't named, such as most elements' outer s, or in no orbital, as between the atoms. Most metals' empty p shells aren't projected on, so their neighbours' counts and shares take in part of that weight.", "These states are calculated without spin–orbit coupling, which would split Br 4p and Rb 4p."], "caution": "The crystal's structure or ground state is in some doubt; see the notes after the results.", "values": {"filled_shells": {"Rb 4p": {"electrons_per_atom": 6.0, "centre_eV": -9.77, "lower_mark_eV": -9.8, "upper_mark_eV": -9.7}, "Zn 3d": {"electrons_per_atom": 10.0, "centre_eV": -5.69, "lower_mark_eV": -5.8, "upper_mark_eV": -5.1}, "Br 4p": {"electrons_per_atom": 5.6, "centre_eV": -1.67, "lower_mark_eV": -3.3, "upper_mark_eV": -0.8}}, "states_at_the_fermi_level_per_eV_per_atom": 0.055, "mean_states_per_eV_per_atom_in_ranges_from_the_fermi_level": {"−1.5 to 0 eV": 1.08, "−0.3 to 0 eV": 0.068, "0 to 0.3 eV": 0.059, "0 to 1.5 eV": 0.067}, "shares_at_the_fermi_level_percent": {"Br 4p": 97, "the rest": 3}, "states_at_the_fermi_level_per_eV_per_atom_of_its_element": {"Zn 3d": 0.0, "Br 4p": 0.089}}, "structure": {"cell": {"a": 14.19, "b": 18.156, "c": 6.06}, "sites": [["Rb", "4a", 0, 0.1198, 0], ["Rb", "8b", 0.1818, 0.385, 0.0399], ["Zn", "4a", 0, 0.2968, 0.5903], ["Br", "4a", 0, 0.2879, 0.1963], ["Br", "4a", 0, 0.4267, 0.6751], ["Br", "8b", 0.144, 0.2357, 0.699], ["Br", "8b", 0.1575, 0.0028, 0.2725]], "relaxed_in": "r²SCAN+rVV10", "starting_structure": "a calculated one from the Alexandria database"}, "ground_state": {"method": "r²SCAN+rVV10", "program": "our DFT code", "energy_above_hull_meV_per_atom": 87, "magnetic_order": "none"}, "notes_on_the_results": {"notes": ["Within 1.5 eV of the Fermi level the density of states, per eV and atom and averaged over about 0.1 eV, is highest (2.51) at −1.15 eV. It stays above half of that from −1.68 to −0.83 eV, which reaches beyond those 1.5 eV. Within 1.5 eV of the Fermi level it is lowest (0.000) at the upper end of that range.", "The remaining notes are on the crystal's structure and ground state.", "In our runs, under 1% of the halogen-rich crystals that began from a measured structure were metals without moments. So the real crystal may distort, split its valences or take moments, and have a gap, though HSE06 seldom opened one in such a metal's own structure."]}, "run_times": {"this_property": ["Our DFT code, r²SCAN+rVV10 single point with density of states (20 atoms, 96 k-points, 396-point k-mesh for the density of states): 4.0 min on 16 vCPUs (Intel Xeon)."]}}